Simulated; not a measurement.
{"formula": "LaPdSb", "space_group": "P6_3mc", "property": "band gap", "method": {"name": "HSE06, without phonons or spin–orbit coupling, but for the values that name the coupling", "program": "dft", "known_error": "In our tests HSE06 closed several narrow gaps, of up to 0.3 eV, and an optical one of 0.75 eV. A zero can also be false where the real crystal has a lower symmetry."}, "values": {"band_gap_eV": 0.0, "band_gap_with_spin_orbit_eV": 0.0}, "structure": {"cell": {"a": 4.611, "c": 8.185}, "sites": [["La", "2a", 0, 0, 0], ["Pd", "2b", "1/3", "2/3", 0.2287], ["Sb", "2b", "1/3", "2/3", 0.7588]], "relaxed_in": "r²SCAN+rVV10", "starting_structure": "a calculated one from the Alexandria database"}, "ground_state": {"method": "r²SCAN+rVV10", "program": "dft", "energy_above_hull_meV_per_atom": 0, "band_gap_eV": 0.0, "band_gap_with_spin_orbit_eV": 0.0, "magnetic_order": "none"}, "notes_on_the_results": {"notes": ["The valence and conduction bands overlap, by at least 0.36 eV.", "When HSE06 is made self-consistent with spin–orbit coupling, any gap is still under 0.05 eV."]}, "run_times": {"this_property": ["HSE06 single point with band energies (6 atoms, 144 k-points, bands at 2 k-points): 31 s on 16 vCPUs (AMD EPYC).", "HSE06+SOC single point with band energies (6 atoms, 144 k-points, bands at 1 k-point): 2.6 min on 16 vCPUs (AMD EPYC).", "Together these used 51 vCPU-minutes."]}}